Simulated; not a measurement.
{"formula": "GaF3", "space_group": "R-3c", "property": "an insulator's band gap by Slater's half-occupation idea, a semilocal stand-in for GW", "method": {"name": "the DFT-1/2 method, starting from the crystal as relaxed in r²SCAN", "program": "VASP 6.6.1; Quantum ESPRESSO 7.5 for the free atoms' tabulated potentials", "run_in": "PBEsol-1/2", "in_general": "Ferreira, Marques and Teles's method (2008) adds to PBEsol the change in an atom's potential on losing half an electron, cut off to give the widest gap. It is self-consistent, without spin–orbit coupling. Against Tran and Blaha's measured gaps (2017), ours average 0.3 eV too wide for 32 semiconductors (at worst 1.0), and too narrow for five wide-gap oxides (0.5), seven wide-gap halides (1.0), and copper(I) oxide and halides (0.9). Quantum ESPRESSO's atomic code gives that change in the potential, and VASP the levels. Our own scripts trim the change, add it to the PAW data, choose the shells and radii, and find the band edges.", "caveats": ["Its base functional and its rule for d shells were kept here partly because the alternatives overshot measured gaps further, and this crystal may have been among those compared."]}, "structure": {"cell": {"a": 4.937, "c": 13.103}, "sites": [["Ga", "6b", 0, 0, 0], ["F", "18e", 0.3807, 0, 0.25]], "relaxed_in": "r²SCAN", "starting_structure": "a measured one from the Crystallography Open Database"}, "values": {"band_gap_in_PBEsol-1/2_in_eV": 8.06, "excess_of_the_least_direct_gap_over_the_band_gap_in_PBEsol-1/2_in_eV": 0}, "notes_on_the_results": {"notes": ["Band gap in PBEsol-1/2, by VASP, on the structure that r²SCAN gave: 8.06 eV, direct, at Γ.", "In plain PBEsol, the valence top's projection on the atoms' orbitals is 99% F p. Half an electron was taken from F 2p.", "The radius was scanned on a coarser k-mesh, where plain PBEsol gives a gap of 5.17 eV. With F 2p's potential cut off at 1.00, 1.17 and 1.37 Å, the gap is 7.52, 7.99 and 7.96 eV, so 1.26 Å was taken, at the peak of a curve through those.", "With the correction, the projection is 99% F p at the valence top, and 74% Ga s and 17% F s at the conduction bottom.", "Band gap in r²SCAN itself, by our DFT code in the ground state: 6.22 eV, indirect, from a point near k = (0.11, 0.11, 0) to Γ. Here k is in the reciprocal axes of the conventional cell."]}, "run_times": {"this_calculation": ["VASP, PBEsol-1/2 ground state and band-edge search, with the coarser runs that choose the correction (8 atoms, 100 k-points): 47 s on 16 vCPUs (AMD EPYC)."]}}